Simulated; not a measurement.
{"formula": "RbLiNbCl6", "space_group": "P-31c", "property": "Bader charges", "method": {"name": "r²SCAN+rVV10, with Bader's analysis of the density", "program": "our DFT code", "known_error": "In our tests on over 100 crystals, our DFT code's and VASP's mean charges of an element differed by 0.01 e in the median, and by about 0.3 e at most, in perchlorates, where our DFT code's match a calculation with all the electrons."}, "notes": ["A Bader charge is not an oxidation state: in a salt it's usually smaller, and in an alloy it also counts how the atoms share the space.", "Our own script averages the atoms' charges, and gives any maximum of the density on a bond between two like atoms of a non-metal or metalloid to those atoms.", "The remaining notes are on the crystal's structure and ground state.", "Without a U, the gap in r²SCAN+rVV10 of a compound with moments on an open d shell can be several times too narrow.", "r²SCAN+rVV10 can choose the wrong magnetic order, or give one to a crystal that really has none."], "caution": "The crystal's structure or ground state is in some doubt; see the notes after the results.", "structure": {"cell": {"a": 6.471, "c": 14.218}, "sites": [["Rb", "2b", 0, 0, 0], ["Li", "2c", "1/3", "2/3", 0.25], ["Nb", "2d", "2/3", "1/3", 0.25], ["Cl", "12i", 0.0115, 0.3781, 0.6519]], "relaxed_in": "r²SCAN+rVV10", "starting_structure": "a calculated one from the Alexandria database"}, "values": {"mean_charges_e": {"Rb": 0.89, "Li": 0.91, "Nb": 2.22, "Cl": -0.67}, "mean_basin_volumes_Å3": {"Rb": 28.7, "Li": 3.5, "Nb": 12.1, "Cl": 32.5}}, "ground_state": {"method": "r²SCAN+rVV10", "program": "our DFT code", "energy_above_hull_meV_per_atom": 54, "magnetic_order": "ferromagnetic", "kind_of_order_is_decided_in_this_method": false}, "notes_on_the_results": {"notes": ["The basins leave out 7% of the cell, where the density is under 0.001 electrons per bohr³.", "The remaining notes are on the crystal's structure and ground state.", "The magnetic order is undecided, since the lowest states are too close to rank with confidence."]}, "run_times": {"this_property": ["Our DFT code, r²SCAN+rVV10 single point with Bader charges (18 atoms, 108 k-points, spin-polarised): 32 s on 16 vCPUs (Intel Xeon)."]}}